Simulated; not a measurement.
{"formula": "KPbB5O9", "space_group": "P2_1/c", "property": "spin–orbit splittings at the band edges", "method": {"name": "r²SCAN with spin–orbit coupling", "program": "dft", "known_error": "In our tests on 11 semiconductors with no atom heavier than tellurium, r²SCAN's split-off energies were typically 5% under the measured ones (in Carrier and Wei, arXiv:cond-mat/0403409), while its gaps are usually too narrow, and its spin splittings have had only one test against measurement (Sakano et al., arXiv:1205.3005)."}, "notes": ["The bands, and so the gap, were made self-consistent with spin–orbit coupling, with no atom moved.", "The crystal has an inversion, which with time reversal keeps every level twofold, so no band's spins are split.", "Coordinates of k are in the reciprocal axes of the conventional cell.", "The remaining notes are on the crystal's structure and ground state.", "The gap in r²SCAN is typically 20 to 30% too narrow, by our tests.", "With spin–orbit coupling a gap in r²SCAN is usually too narrow, so it needn't be nearer the real one than the gap without."], "caution": "The crystal's structure or ground state is in some doubt; see the notes after the results.", "values": {"r²SCAN_gap_without_the_coupling_eV": 5.07, "r²SCAN_gap_with_the_coupling_eV": 4.52, "valence_top_at": "near k = (0.42, 0, −0.46)", "conduction_bottom_at": "near k = (0.42, 0, −0.08)", "valence_spin_splitting_meV": 0, "valence_spin_splitting_coefficient_α_eV_Å": 0, "conduction_spin_splitting_meV": 0, "conduction_spin_splitting_coefficient_α_eV_Å": 0}, "structure": {"cell": {"a": 6.736, "b": 8.43, "c": 13.728, "beta": 94.61}, "sites": [["K", "4e", 0.0149, 0.1489, 0.0972], ["Pb", "4e", 0.4081, 0.0189, 0.7313], ["B", "4e", 0.0257, 0.7087, 0.6839], ["B", "4e", 0.115, 0.0175, 0.311], ["B", "4e", 0.3189, 0.23, 0.3949], ["B", "4e", 0.3213, 0.6833, 0.5739], ["B", "4e", 0.4606, 0.1731, 0.0589], ["O", "4e", 0.0455, 0.6176, 0.2062], ["O", "4e", 0.1188, 0.6298, 0.7708], ["O", "4e", 0.1309, 0.6692, 0.5969], ["O", "4e", 0.1824, 0.1659, 0.8368], ["O", "4e", 0.2791, 0.0633, 0.3691], ["O", "4e", 0.3151, 0.2466, -0.0006], ["O", "4e", 0.356, 0.6432, 0.4791], ["O", "4e", 0.4295, 0.1334, 0.1513], ["O", "4e", 0.4748, 0.736, 0.6374]], "relaxed_in": "r²SCAN", "starting_structure": "a calculated one from the Materials Cloud three-dimensional crystals database, as copied in the data set Massive Atomic Diversity"}, "ground_state": {"method": "r²SCAN", "program": "dft", "energy_above_hull_meV_per_atom": 0, "magnetic_order": "none"}, "notes_on_the_results": {"notes": ["Without the coupling, neither edge is a threefold level that lies clear of the other bands, so no split-off energy is given.", "The remaining notes are on the crystal's structure and ground state.", "The ground state's band edges weren't searched for again with spin–orbit coupling, so its gap with that may be too wide."]}, "run_times": {"this_property": ["r²SCAN+SOC single point with band energies (64 atoms, 18 k-points, with a search for the band edges over many further k-points): 75 s on 16 vCPUs (Intel Xeon)."]}}